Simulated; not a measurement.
{"formula": "La3InC", "space_group": "Pm-3m", "property": "relaxed structure and formation energy", "method": {"name": "r²SCAN", "program": "dft", "known_error": "On alloys and other crystals with few anions or none in our tests, it missed measured formation enthalpies by 0.05 eV per atom and volumes by 1.5% on average."}, "notes": ["A learned potential took the relaxation's first steps, and DFT finished it. No distortion of lower symmetry was looked for, except any that an order of spins or orbitals brings, so the crystal may be unstable against one.", "The hull is built from a list of measured and predicted phases of these elements, in the same method. Most of those were relaxed by a learned potential and then loosely by DFT, which in a few left the potential's cell as it was.", "The states at the Fermi level are averaged over about 0.1 eV.", "Our list of phases has no other structure of this formula, so none was compared."], "values": {"formation_energy_eV_per_atom": -0.462, "energy_above_hull_meV_per_atom": 5, "cohesive_energy_eV_per_atom": 4.82, "band_gap_eV": 0.0, "states_at_fermi_level_per_eV_per_atom": 0.55, "unenhanced_sommerfeld_coefficient_mJ_per_K2_per_mol_of_atoms": 1.3, "density_g_per_cm3": 6.23, "volume_Å3_per_atom": 28.98, "magnetic_order": "none", "dimensions_of_bonding": 3, "is_polar": false, "nearest_neighbours_Å": {"La–C": 2.63, "La–In": 3.71}, "neighbours": {"La": "2 C at 2.63 Å (180° apart), 8 La at 3.71 Å and 4 In at 3.71 Å", "In": "12 La at 3.71 Å [cuboctahedron]", "C": "6 La at 2.63 Å [CLa₆ octahedron]"}, "lowest_mixture_of_other_formulas": [{"formula": "La9In3C2", "space_group": "P-3m1", "share_of_atoms": 0.824, "formation_energy_eV_per_atom": -0.479, "structure_is_from": "Alexandria"}, {"formula": "La4C7", "space_group": "P2_1/c", "share_of_atoms": 0.129, "formation_energy_eV_per_atom": -0.325, "structure_is_by_analogy": true}, {"formula": "LaIn", "space_group": "Pm-3m", "share_of_atoms": 0.047, "formation_energy_eV_per_atom": -0.641, "structure_is_from": "the Materials Project"}], "energy_above_that_mixture_meV_per_atom": 5}, "structure": {"cell": {"a": 5.252}, "sites": [["La", "3c", 0, 0.5, 0.5], ["In", "1a", 0, 0, 0], ["C", "1b", 0.5, 0.5, 0.5]], "relaxed_in": "r²SCAN", "before_relaxation": {"source": "a calculated one from the Materials Project", "space_group": "Pm-3m", "cell": {"a": 5.249}, "sites": [["La", "3c", 0, 0.5, 0.5], ["In", "1a", 0, 0, 0], ["C", "1b", 0.5, 0.5, 0.5]]}}, "notes_on_the_results": {"notes": ["The formation energy is relative to double hcp La, tetragonal In and graphite.", "The relaxed crystal is itself among the listed phases, one from the Materials Project, and the Materials Project or the COD lists a sample in its space group.", "No lower state came from starting with parallel spins."]}, "run_times": {"relaxation_and_ground_state": ["r²SCAN single point, 5 runs (5 atoms): from 2 s (256 k-points, light settings) to 7 s (256 k-points, spin-polarised, light settings) on 4 vCPUs (AMD EPYC), summing to 21 s.", "r²SCAN relaxation (5 atoms, 256 k-points, 5 steps): 8 s on 4 vCPUs (AMD EPYC).", "r²SCAN single point with band energies (5 atoms, 500 k-points, bands at 78 k-points): 6 s on 4 vCPUs (AMD EPYC).", "Together these used 2.3 vCPU-minutes."]}}